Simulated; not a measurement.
{"formula": "Nb2Co3B2", "space_group": "C2/m", "property": "electric field gradients and quadrupole couplings", "method": {"name": "r²SCAN", "program": "dft", "known_error": "In our tests on 74 crystals, none a known magnet or with a U, 83 quadrupole couplings lay typically 10% from the measured ones, but small ones can be far off, and in four salts with nearly degenerate d orbitals Fe's Mössbauer splittings were mostly 1.6 to 3 times too large."}, "notes": ["The gradients are for atoms at rest. Vzz is the tensor's principal value of largest size. A coupling is the size of eQVzz/h, for the isotope's tabulated quadrupole moment Q (Stone, IAEA, INDC(NDS)-0833, 2021). A site's number counts its element's sites in the structure's order.", "The gradients are those of the magnetic state, whose order, uneven filling of the orbitals or slight distortion can give a site a gradient or an asymmetry that the structure's symmetry forbids. Where it makes a site's atoms differ, the largest is given. An NQR line leaves out the hyperfine field of that order, which would split it.", "The remaining notes are on the crystal's structure and ground state.", "r²SCAN puts the magnetic metals Cr, Fe and Co too low in energy beside many of their compounds, so one that has been made can seem unstable, most of all where that element is among its competing phases.", "r²SCAN can give a metal moments that are too large, or that the real one lacks, and can choose the wrong order."], "caution": "Some of these results are doubtful; see the notes after them.", "values": {"sites": {"Nb": {"Vzz_1e21_V_per_m2": 5.16, "asymmetry": 0.45, "isotope": "93Nb", "quadrupole_coupling_size_MHz": 39.9, "highest_NQR_line_MHz": 6.55}, "Co1": {"Vzz_1e21_V_per_m2": -2.46, "asymmetry": 0.6, "isotope": "59Co", "quadrupole_coupling_size_MHz": 24.9, "highest_NQR_line_MHz": 5.15}, "Co2": {"Vzz_1e21_V_per_m2": 5.34, "asymmetry": 0.24, "isotope": "59Co", "quadrupole_coupling_size_MHz": 54.3, "highest_NQR_line_MHz": 11.6}, "B": {"Vzz_1e21_V_per_m2": 0.28, "asymmetry": 0.27, "Vzz_axis": "at 55° to its shortest bond (to Co)", "isotope": "11B", "quadrupole_coupling_size_MHz": 0.279, "highest_NQR_line_MHz": 0.141}}}, "structure": {"cell": {"a": 8.649, "b": 3.119, "c": 6.219, "beta": 114.63}, "sites": [["Nb", "4i", 0.3591, 0, 0.2127], ["Co", "2a", 0, 0, 0], ["Co", "4i", 0.1286, 0, 0.4346], ["B", "4i", 0.3518, 0, 0.7912]], "relaxed_in": "r²SCAN", "starting_structure": "a calculated one from the Open Quantum Materials Database"}, "ground_state": {"method": "r²SCAN", "program": "dft", "energy_above_hull_meV_per_atom": 68, "magnetic_order": "antiferromagnetic"}, "notes_on_the_results": {"notes": ["By Löwdin's projections, B's p orbital along the axis of Vzz holds 0.93 electrons, and the two across it 0.95 each on average. These counts move charge from anions to cations, so they compare only between sites with like neighbours, and to about 0.03 electron. In our tests an imbalance of under 0.2 electron followed the gradient poorly.", "At Nb, Co1 and Co2, a coarser mesh of k-points may change the gradient by up to a quarter, or by 0.04 × 10²¹ V/m² where it is small."]}, "run_times": {"this_property": ["r²SCAN single point with electric field gradients, 2 runs (14 atoms, spin-polarised): 45 s (750 k-points) and 56 s (1,440 k-points) on 16 vCPUs (AMD EPYC).", "r²SCAN single point (14 atoms, 768 k-points, spin-polarised): 67 s on 16 vCPUs (AMD EPYC).", "Together these used 45 vCPU-minutes."]}}